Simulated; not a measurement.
{"formula": "Ca5Al6O14", "space_group": "Cmc2_1", "property": "relaxed structure and formation energy", "method": {"name": "r²SCAN", "program": "dft", "known_error": "On oxides and halides in our tests, it missed measured formation enthalpies by 0.07 eV per atom and volumes by 1% on average. Its competing phases and elements may have used one too. Put on one zero, their energies agreed within 0.13 meV per atom in nine of ten, but about one magnetic run in fifty ended in another state."}, "notes": ["A learned potential took the relaxation's first steps, and DFT finished it. No distortion of lower symmetry was looked for, except any that an order of spins or orbitals brings, so the crystal may be unstable against one.", "The hull is built from a list of measured and predicted phases of these elements, in the same method. Most of those were relaxed by a learned potential and then loosely by DFT, which in a few left the potential's cell as it was.", "A label such as Ca1 counts that element's sites, in the structure's order.", "The formation energy is relative to fcc Ca, fcc Al and O₂ molecules.", "Our list of phases has no other structure of this formula, so none was compared.", "The gap in r²SCAN is typically 20 to 30% too narrow, by our tests."], "structure": {"cell": {"a": 11.265, "b": 10.978, "c": 10.284}, "sites": [["Ca", "4a", 0, 0.0246, 0], ["Ca", "8b", 0.1417, 0.3182, 0.0423], ["Ca", "8b", 0.1586, 0.3936, 0.4917], ["Al", "4a", 0, 0.201, 0.3018], ["Al", "4a", 0, 0.4988, 0.7784], ["Al", "8b", 0.1434, 0.1459, 0.7325], ["Al", "8b", 0.2442, 0.0985, 0.2657], ["O", "4a", 0, 0.1272, 0.6737], ["O", "4a", 0, 0.1987, 0.1328], ["O", "4a", 0, 0.3544, 0.3527], ["O", "4a", 0, 0.4929, 0.1093], ["O", "8b", 0.1271, 0.4358, 0.8562], ["O", "8b", 0.1263, 0.1317, 0.3702], ["O", "8b", 0.1593, 0.1488, 0.9015], ["O", "8b", 0.2152, 0.2766, 0.6656], ["O", "8b", 0.2261, 0.0249, 0.6565]], "relaxed_in": "r²SCAN", "before_relaxation": {"source": "a measured one from the Crystallography Open Database", "space_group": "Cmc2_1", "cell": {"a": 11.253, "b": 10.966, "c": 10.29}, "sites": [["Ca", "4a", 0, 0.024, 0], ["Ca", "8b", 0.1422, 0.3189, 0.04], ["Ca", "8b", 0.1584, 0.3925, 0.49], ["Al", "4a", 0, 0.2017, 0.3007], ["Al", "4a", 0, 0.4984, 0.777], ["Al", "8b", 0.1427, 0.1472, 0.7307], ["Al", "8b", 0.2444, 0.0988, 0.2641], ["O", "4a", 0, 0.1319, 0.671], ["O", "4a", 0, 0.1987, 0.1329], ["O", "4a", 0, 0.3558, 0.3527], ["O", "4a", 0, 0.491, 0.108], ["O", "8b", 0.1252, 0.4376, 0.8549], ["O", "8b", 0.1287, 0.1331, 0.3693], ["O", "8b", 0.159, 0.15, 0.8995], ["O", "8b", 0.215, 0.2757, 0.664], ["O", "8b", 0.2246, 0.0235, 0.6549]]}}, "values": {"formation_energy_eV_per_atom": -3.313, "energy_above_hull_meV_per_atom": 0, "cohesive_energy_eV_per_atom": 6.18, "band_gap_eV": 4.99, "gap_is_direct": true, "least_direct_gap_eV": 4.99, "density_g_per_cm3": 3.06, "volume_Å3_per_atom": 12.72, "magnetic_order": "none", "dimensions_of_bonding": 3, "is_polar": true, "nearest_neighbours_Å": {"Al–O": 1.74, "Ca–O": 2.27}, "neighbours": {"Ca1": "8 O (6 at 2.35 to 2.60 and 2 at 3.06 Å) [1 more O at 3.54 Å]", "Ca2": "6 O at 2.27 to 2.59 Å [distorted CaO₆ trigonal prism; 1 more O at 3.20 Å]", "Ca3": "7 O (6 at 2.29 to 2.58 and 1 at 3.16 Å) and 2 Al at 3.02 and 3.07 Å [3 more O at 3.78 to 3.79 Å]", "Al1, Al2, Al3 and Al4": "4 O at 1.74 to 1.80 Å [AlO₄ tetrahedron, angles 99 to 118°]", "O1": "2 Al at 1.74 Å (137° apart) and 1 Ca at 2.44 Å", "O2 and O7": "1 Al at 1.74 to 1.75 Å and 3 Ca at 2.27 to 2.47 Å", "O3, O5 and O8": "2 Al at 1.76 to 1.78 Å (120 to 137° apart) and 2 Ca at 2.29 to 2.36 Å", "O4": "1 Al at 1.74 Å and 4 Ca (2 at 2.49 and 2 at 2.59 Å)", "O6": "2 Al at 1.75 and 1.76 Å (117° apart) and 3 Ca (1 at 2.60, 1 at 3.16 and 1 at 3.20 Å)", "O9": "2 Al at 1.77 and 1.80 Å (110° apart) and 3 Ca (1 at 2.56, 1 at 2.58 and 1 at 3.06 Å)"}, "shortest_distances_of_other_pairs_Å": {"Al–Al": 2.93, "Ca–Ca": 3.19}, "lowest_mixture_of_other_formulas": [{"formula": "Ca2Al2O5", "space_group": "Ima2", "share_of_atoms": 0.72, "formation_energy_eV_per_atom": -3.308, "structure_is_from": "the Materials Project"}, {"formula": "CaAl2O4", "space_group": "P2_1/m", "share_of_atoms": 0.28, "formation_energy_eV_per_atom": -3.327, "structure_is_from": "the Materials Project"}], "energy_above_that_mixture_meV_per_atom": 0}, "measured": ["Measured at an unlisted temperature: a = 11.253 Å, b = 10.966 Å and c = 10.290 Å (Vincent and Jeffery, Acta Crystallographica B 34, 1422, 1978; COD 2106611). The relaxed volume is 0.2% larger. In the measured cell, the relaxed fractional coordinates put every atom within 0.06 Å of its measured place.", "Measured: density 3067 kg/m³ (X-ray density).", "Measured: volume 12.70 Å³/atom (diffraction)."], "notes_on_the_results": {"notes": ["Through its 8 O, Ca1 shares edges with 4 Ca and 3 Al, and corners with 4 Ca and 7 Al. Through its 6 O, Ca2 shares a face with 1 Ca, edges with 3 Ca and 1 Al, and corners with 2 Ca (Ca–O–Ca 111 to 133°) and 7 Al. Through its 7 O, Ca3 shares a face with 1 Ca, edges with 3 Ca and 3 Al, and corners with 2 Ca and 6 Al. Through its 4 O, each Al shares edges with 1 to 3 Ca, and corners with 3 to 7 Ca and 3 to 4 Al (Al–O–Al 110 to 137°).", "The relaxed crystal is itself among the listed phases, one from the Materials Project, and the Materials Project or the COD lists a sample in its space group.", "No moments survive from a start with parallel spins.", "The band gap is direct, at Γ. The valence bands are as high at the zone-boundary point k = (1, 0, 0), to within 0.01 eV. Here k is in the reciprocal axes of the conventional cell."]}, "run_times": {"relaxation_and_ground_state": ["The learned potential PET-MAD, first guess at the structure, which DFT may not use (50 atoms): 20 s on 4 vCPUs (AMD EPYC).", "r²SCAN single point, 2 runs (50 atoms): 22 s (16 k-points, spin-polarised) and 23 s (72 k-points) on 16 vCPUs (AMD EPYC).", "r²SCAN relaxation (50 atoms, 16 k-points, 5 steps): 19 s on 16 vCPUs (AMD EPYC).", "r²SCAN single point with band energies, 2 runs (50 atoms, 16 k-points): 17 s (bands at 12 k-points) and 36 s (bands at 35 k-points) on 16 vCPUs (AMD EPYC).", "Together these used 33 vCPU-minutes."]}}